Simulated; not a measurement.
{"property": "hyperfine couplings of a paramagnetic defect, as ESR and ENDOR would see them", "host": "bixbyite In₂O₃", "formula": "In2O3", "defect": "Ca on a site of In", "symbol": "Ca_In", "charge": 0, "spin_S": "1/2", "lies_on": "site 1 of In's 2 kinds (6 O at a mean 2.18 Å in the crystal)", "method": "Every coupling is calculated by DFT, and not measured, in the plane-wave PAW program VASP 6.6.1 (a patched build), with the tensors as in Szász, Hornos, Marsman and Gali (Phys. Rev. B 88, 075202). Each is under its method's name: the screened hybrid HSE06; DD-PBE0, an unscreened hybrid with a share of 1/ε∞ = 0.232 of exact exchange (with ε∞ from r²SCAN in our DFT code); the meta-GGA r²SCAN; or the GGA PBEsol. With less exact exchange a trapped carrier tends to spread further. The cell has 160 sites, on r²SCAN's lattice from our DFT code, with the Γ point alone, a cutoff of 400 eV and the PAW files Ca_sv_GW, In_d and O. The starting structure and the spin came from an earlier search over sites, shapes and spins, in r²SCAN and HSE06 in our DFT code. HSE06 relaxed it at that spin, aiming at forces under 0.05 eV/Å. Each method was then made self-consistent at that one structure and spin, from HSE06's orbitals. The contact term includes VASP's perturbative term for the core's polarisation at O, which VASP finds with a GGA's potential in every method. It leaves out the frozen core's polarisation at Ca and In. The calculation is scalar-relativistic, with no spin–orbit coupling, and so has no g shift and no orbital term. It has no vibrations either. Nuclear spins, moments and abundances are from EasySpin's table, after Stone (IAEA INDC(NDS)-0658 and 0650).", "lab_check": "For nuclei other than transition-metal guests' own, the method passed its check against 73 measured couplings of 45 centres: HSE06's median error in a coupling's size was 7%, with 65 within 30%. DD-PBE0's was 7%, r²SCAN's 10% and PBEsol's 19%. HSE06's median error in 16 measured quadrupole couplings' sizes was 8%, and 58 of 71 centres had the point group of their source's model. Signs weren't checked, and many of the measured values were read from abstracts or from others' tables. Another 8 measured centres have no finished calculation.", "known_error": "In tests in HSE06 on a few centres, the largest coupling of the atom with the most spin changed by up to 7% in a cell twice as large (5 centres, in SiC, AlN, Si₃N₄ and HfO₂), by up to 3% with a higher cutoff and finer grids (9 centres), and by under 1% when relaxed further (10). In the first two of those tests, weaker couplings changed by up to 11% and 6%. All of those were at the Γ point. For five more centres in smaller cells of InGaZnO₄, In₂O₃ and ZnO, three of them at a mean-value point, the higher cutoff and finer grids changed none by over 4%. In narrower gaps the spin reaches further, and the errors are larger: for Se⁺ in Si, in PBEsol, 512 sites on a mesh changed the nearest Si's coupling by about 20%, and a weaker one by over a factor of two. Each PAW file was tested on a few small radicals or free ions, against all-electron X2C in PySCF in the same functional, with the coupling's operator by our own code. Each isotope below has VASP's error in a for the worst test with s-like spin, and for the worst with pure p or d spin, whose a comes from polarisation alone, where there was such a test. Those errors are percentages of the all-electron HSE06 value, and a positive one lies on the side away from zero. With p or d spin, much of r²SCAN's and PBEsol's difference from HSE06 in a is this error in the core's treatment, so b and the atoms' spins compare the functionals more fairly. The field gradients weren't tested in that way. Quadrupole couplings of B, Zn, Ga, Ge and In may be somewhat off. Searching 61 defects again, with three times the random moves, found a lower state at 7 of their 183 stable charges (4%).", "definitions": "Couplings are for H = S·A·I, with the state's whole spin S, and include the sign of the isotope's magnetic moment. The isotropic part a is the contact term. The axial part b is half of the dipolar principal value of largest size, so an axial tensor has a + 2b along its axis and a − b across it. At g = 2, 28.0 MHz splits a line by 1 mT. Vzz is the electric field gradient's principal value of largest size, and η is |Vxx − Vyy|/|Vzz|. In the methods other than HSE06, b and Vzz are from the principal values whose axes lie nearest to HSE06's. An atom's spin is the net spin, in electrons, of all the space that is nearer to it than to any other atom, so a vacancy's is shared among its neighbours. The parts by angular momentum are those within its PAW sphere, which misses much of a diffuse orbital and can take in some of a neighbour's. Places are in Å from the defect's middle. They and the axes are in the Cartesian frame of the primitive cell below. A small v is a vacancy.", "notes": ["The search met a lower state, at this charge or another, in which the host had rearranged further or another defect had formed. That state wasn't taken as a start."], "structure_in_HSE06": {"in_words": "One Ca lies on a 6-fold site of In, with 6 O at 2.27 to 2.42 Å.", "atoms_as_element_x_y_z_spin": ["Ca 0.00 0.00 0.00 0.00", "O 1.35 -1.08 1.47 0.00", "O -1.14 1.50 1.32 0.01", "O 1.02 -1.49 -1.43 0.00", "O -1.55 -1.39 1.01 0.00", "O 1.45 1.41 -1.12 0.00", "O -1.36 1.01 -1.73 0.77"]}, "spin_on_all_atoms_by_element": {"HSE06": {"Ca": 0.0, "In": -0.03, "O": 1.03}, "DD-PBE0": {"Ca": 0.0, "In": -0.03, "O": 1.03}, "r²SCAN": {"Ca": 0.0, "In": -0.03, "O": 1.03}, "PBEsol": {"Ca": 0.0, "In": -0.01, "O": 1.02}}, "isotopes": {"⁴³Ca": {"I": "7/2", "γ/2π_MHz/T": -2.869, "Q_barn": -0.0408, "natural_abundance_percent": 0.135, "tests_on_radicals": {"with s-like spin": {"all_electron_a_in_HSE06_MHz": -299, "VASP's_error_percent": {"HSE06": 2, "r²SCAN": 3, "PBEsol": 3}}, "VASP's_error_in_b_in_HSE06_percent": -3}}, "¹⁷O": {"I": "5/2", "γ/2π_MHz/T": -5.774, "Q_barn": -0.0256, "natural_abundance_percent": 0.038, "tests_on_radicals": {"with s-like spin": {"all_electron_a_in_HSE06_MHz": -275, "VASP's_error_percent": {"HSE06": 3, "r²SCAN": 15, "PBEsol": 6}}, "with pure p spin": {"all_electron_a_in_HSE06_MHz": -58.8, "VASP's_error_percent": {"HSE06": 5, "r²SCAN": 69, "PBEsol": 19}}, "VASP's_error_in_b_in_HSE06_percent": 2}}, "¹¹⁵In": {"I": "9/2", "γ/2π_MHz/T": 9.386, "Q_barn": 0.77, "natural_abundance_percent": 95.71, "tests_on_radicals": {"with s-like spin": {"all_electron_a_in_HSE06_MHz": 3007, "VASP's_error_percent": {"HSE06": -3, "r²SCAN": 0, "PBEsol": 1}}, "with pure p spin": {"all_electron_a_in_HSE06_MHz": -489, "VASP's_error_percent": {"HSE06": -3, "r²SCAN": 2, "PBEsol": -2}}, "VASP's_error_in_b_in_HSE06_percent": 0}}}, "about_the_shells": "No symmetry was imposed on the runs. The approximate point group has those of the crystal's operations that keep the nearby atoms within 0.07 Å (0.2 Å in a flexible network, if its bonds match), and the main spins and their couplings within 15%, in HSE06 or on a mesh if one was run. Spins and tensors are averaged over it, since the supercell and its k-point often have less symmetry than the defect. Where they split like nuclei by more than that, the group found is too low. A shell is the nuclei of one element that lie about as far from the defect's middle and whose principal values match within about 5% of the largest, by symmetry or by chance. Its values are their mean, and its place, neighbours and axis are those of one of them. Only the defect's own atoms, those with the most spin and the most strongly coupled are given, and none that lies nearly as close to the defect's image in the next cell. The values are for one frozen structure, whose spin can be gathered on fewer atoms than ESR finds. A real centre that hops or tunnels between like distortions shows their average, and one on another of the host's sites may differ.", "approximate_point_group": "C1", "shells": [{"nucleus": "⁴³Ca", "count": 1, "role": "the defect's own", "place_Å": "0.00 0.00 0.00", "from_the_nearest_atom_with_the_most_spin_Å": 2.42, "neighbours": "6 O at 2.27 to 2.42 Å", "spin_on_each_atom": {"HSE06": -0.002, "DD-PBE0": -0.002, "r²SCAN": -0.003, "PBEsol": -0.002}, "spin_in_its_sphere_in_HSE06": {"s": -0.001, "d": -0.002}, "isotropic_a_MHz": {"HSE06": 1.83, "DD-PBE0": 1.82, "r²SCAN": 2.09, "PBEsol": 1.55}, "axial_b_MHz": {"HSE06": -0.27, "DD-PBE0": -0.27, "r²SCAN": -0.18, "PBEsol": -0.17}, "principal_values_in_HSE06_MHz": [2.16, 2.04, 1.29], "axis_of_b_in_HSE06": "0.57 -0.25 0.78", "quadrupole_coupling_eQVzz/h_MHz": {"HSE06": -4.22, "DD-PBE0": -4.2, "r²SCAN": -4.07, "PBEsol": -3.82}, "η_in_HSE06": 0.32}, {"nucleus": "¹⁷O", "count": 1, "role": "the one with the most spin in HSE06", "place_Å": "-1.36 1.01 -1.73", "neighbours": "2 In at 2.16 to 2.23 Å and 1 Ca at 2.42 Å", "spin_on_each_atom": {"HSE06": 0.775, "DD-PBE0": 0.766, "r²SCAN": 0.642, "PBEsol": 0.491}, "spin_in_its_sphere_in_HSE06": {"s": 0.011, "p": 0.629}, "isotropic_a_MHz": {"HSE06": -39.9, "DD-PBE0": -38.1, "r²SCAN": -75.6, "PBEsol": -18.4}, "core's_part_of_a_in_HSE06_MHz": 99.7, "axial_b_MHz": {"HSE06": -116, "DD-PBE0": -115, "r²SCAN": -97.6, "PBEsol": -72.4}, "principal_values_in_HSE06_MHz": [-272, 77.1, 74.9], "axis_of_b_in_HSE06": "-0.43 0.76 0.49", "quadrupole_coupling_eQVzz/h_MHz": {"HSE06": -13.7, "DD-PBE0": -13.5, "r²SCAN": -11.0, "PBEsol": -7.76}, "η_in_HSE06": 0.29}, {"nucleus": "¹¹⁵In", "count": 1, "place_Å": "-2.66 2.25 0.05", "from_the_nearest_atom_with_the_most_spin_Å": 2.53, "neighbours": "5 O at 2.08 to 2.21 Å", "spin_on_each_atom": {"HSE06": -0.007, "DD-PBE0": -0.007, "r²SCAN": -0.007, "PBEsol": -0.002}, "spin_in_its_sphere_in_HSE06": {"s": -0.009, "p": -0.009, "d": 0.007}, "isotropic_a_MHz": {"HSE06": -229, "DD-PBE0": -224, "r²SCAN": -208, "PBEsol": -126}, "axial_b_MHz": {"HSE06": -2.95, "DD-PBE0": -2.93, "r²SCAN": -2.5, "PBEsol": -1.58}, "principal_values_in_HSE06_MHz": [-235, -228, -225], "axis_of_b_in_HSE06": "-0.42 -0.19 0.89", "quadrupole_coupling_eQVzz/h_MHz": {"HSE06": 114, "DD-PBE0": 113, "r²SCAN": 102, "PBEsol": 95.7}, "η_in_HSE06": 0.36}, {"nucleus": "¹¹⁵In", "count": 1, "place_Å": "-3.03 -0.03 -2.63", "from_the_nearest_atom_with_the_most_spin_Å": 2.16, "neighbours": "6 O at 2.13 to 2.20 Å", "spin_on_each_atom": {"HSE06": -0.009, "DD-PBE0": -0.009, "r²SCAN": -0.008, "PBEsol": -0.006}, "spin_in_its_sphere_in_HSE06": {"s": -0.006, "p": -0.007}, "isotropic_a_MHz": {"HSE06": -140, "DD-PBE0": -138, "r²SCAN": -141, "PBEsol": -115}, "axial_b_MHz": {"HSE06": -3.34, "DD-PBE0": -3.34, "r²SCAN": -3.24, "PBEsol": -1.87}, "principal_values_in_HSE06_MHz": [-147, -138, -136], "axis_of_b_in_HSE06": "1.00 0.00 -0.02", "quadrupole_coupling_eQVzz/h_MHz": {"HSE06": -83.2, "DD-PBE0": -82.9, "r²SCAN": -78.3, "PBEsol": -83.9}, "η_in_HSE06": 0.48}, {"nucleus": "¹¹⁵In", "count": 1, "place_Å": "0.08 2.61 -2.31", "from_the_nearest_atom_with_the_most_spin_Å": 2.23, "neighbours": "6 O at 2.12 to 2.24 Å", "spin_on_each_atom": {"HSE06": -0.007, "DD-PBE0": -0.007, "r²SCAN": -0.006, "PBEsol": -0.004}, "spin_in_its_sphere_in_HSE06": {"s": -0.003, "p": -0.006, "d": -0.001}, "isotropic_a_MHz": {"HSE06": -69.8, "DD-PBE0": -68.7, "r²SCAN": -68.3, "PBEsol": -69.6}, "axial_b_MHz": {"HSE06": -2.83, "DD-PBE0": -2.81, "r²SCAN": -2.79, "PBEsol": -2.49}, "principal_values_in_HSE06_MHz": [-75.5, -68.0, -66.0], "axis_of_b_in_HSE06": "0.83 0.35 -0.43", "quadrupole_coupling_eQVzz/h_MHz": {"HSE06": 184, "DD-PBE0": 183, "r²SCAN": 163, "PBEsol": 149}, "η_in_HSE06": 0.47}, {"nucleus": "¹¹⁵In", "count": 1, "place_Å": "-2.59 -2.20 -5.11", "from_the_nearest_atom_with_the_most_spin_Å": 4.83, "neighbours": "6 O at 2.13 to 2.29 Å", "spin_on_each_atom": {"HSE06": 0.0, "DD-PBE0": 0.0, "r²SCAN": 0.0, "PBEsol": 0.002}, "spin_in_its_sphere_in_HSE06": {"s": -0.002, "p": -0.001, "d": 0.002}, "isotropic_a_MHz": {"HSE06": -46.7, "DD-PBE0": -46.7, "r²SCAN": -70.6, "PBEsol": -61.9}, "axial_b_MHz": {"HSE06": 1.24, "DD-PBE0": 1.34, "r²SCAN": 1.82, "PBEsol": 2.41}, "principal_values_in_HSE06_MHz": [-48.0, -47.8, -44.2], "axis_of_b_in_HSE06": "0.47 0.64 0.60", "quadrupole_coupling_eQVzz/h_MHz": {"HSE06": -98.0, "DD-PBE0": -97.9, "r²SCAN": -93.9, "PBEsol": -95.2}, "η_in_HSE06": 0.88}, {"nucleus": "¹⁷O", "count": 1, "place_Å": "-1.39 -0.94 -3.63", "from_the_nearest_atom_with_the_most_spin_Å": 2.73, "neighbours": "4 In at 2.13 to 2.29 Å", "spin_on_each_atom": {"HSE06": 0.089, "DD-PBE0": 0.092, "r²SCAN": 0.125, "PBEsol": 0.131}, "spin_in_its_sphere_in_HSE06": {"s": 0.002, "p": 0.083}, "isotropic_a_MHz": {"HSE06": -11.7, "DD-PBE0": -11.1, "r²SCAN": -17.6, "PBEsol": -6.14}, "core's_part_of_a_in_HSE06_MHz": 13.7, "axial_b_MHz": {"HSE06": -15.8, "DD-PBE0": -16.3, "r²SCAN": -21.1, "PBEsol": -20.9}, "principal_values_in_HSE06_MHz": [-43.3, 4.2, 3.89], "axis_of_b_in_HSE06": "0.06 0.68 0.73", "quadrupole_coupling_eQVzz/h_MHz": {"HSE06": -1.66, "DD-PBE0": -1.68, "r²SCAN": -1.78, "PBEsol": -1.62}, "η_in_HSE06": 0.38}, {"nucleus": "¹⁷O", "count": 1, "place_Å": "-1.46 3.63 -1.03", "from_the_nearest_atom_with_the_most_spin_Å": 2.71, "neighbours": "4 In at 2.12 to 2.25 Å", "spin_on_each_atom": {"HSE06": 0.089, "DD-PBE0": 0.091, "r²SCAN": 0.106, "PBEsol": 0.111}, "spin_in_its_sphere_in_HSE06": {"s": 0.002, "p": 0.083}, "isotropic_a_MHz": {"HSE06": -8.06, "DD-PBE0": -7.4, "r²SCAN": -12.0, "PBEsol": -4.0}, "core's_part_of_a_in_HSE06_MHz": 13.7, "axial_b_MHz": {"HSE06": -15.9, "DD-PBE0": -16.2, "r²SCAN": -18.1, "PBEsol": -17.8}, "principal_values_in_HSE06_MHz": [-40.0, 8.12, 7.64], "axis_of_b_in_HSE06": "0.08 0.99 0.15", "quadrupole_coupling_eQVzz/h_MHz": {"HSE06": -2.61, "DD-PBE0": -2.61, "r²SCAN": -2.52, "PBEsol": -2.42}, "η_in_HSE06": 0.2}], "agreement_between_methods": {"about": "Each is against HSE06. The overlap is 1 − Σ|s − s′|/Σ(|s| + |s′|) over all atoms, and is 1 where their spins are the same. The counts and the mean are over the shells above that have a principal value of 5 MHz or more in HSE06, and the mean is of the changes' sizes, in the principal value whose axis lies nearest to that of HSE06's largest. DD-PBE0 has nearly HSE06's share of exact exchange in this host, so their agreement is little test.", "DD-PBE0": {"overlap_of_the_atoms'_spins": 0.99, "shells_with_the_same_sign_of_a": "7 of 7", "same_strongest_shell": true, "mean_change_in_the_largest_principal_value_percent": 1}, "r²SCAN": {"overlap_of_the_atoms'_spins": 0.87, "shells_with_the_same_sign_of_a": "7 of 7", "same_strongest_shell": true, "mean_change_in_the_largest_principal_value_percent": 17}, "PBEsol": {"overlap_of_the_atoms'_spins": 0.73, "shells_with_the_same_sign_of_a": "7 of 7", "same_strongest_shell": true, "mean_change_in_the_largest_principal_value_percent": 22}}, "host_crystal": {"space_group": "Ia-3", "primitive_cell_Å": ["5.0785 5.0785 5.0785", "5.0785 -5.0785 -5.0785", "-5.0785 5.0785 -5.0785"], "supercell_matrix": [[-1, 1, 0], [-1, -1, -2], [-1, -2, -1]], "nearest_image_Å": 14.4}, "run_times": ["a rough start in PBEsol or PBEsol+U, an HSE06 relaxation, and the couplings in HSE06 and then in the three other methods, in VASP (160 atoms): 5,694 s on 32 vCPUs (AMD EPYC)."]}